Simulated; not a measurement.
{"formula": "CoRh2O4", "space_group": "Fd-3m", "property": "electric field gradients and quadrupole couplings", "method": {"name": "r²SCAN+U (U = 2.3 eV on Co)", "program": "dft", "known_error": "In our tests on 74 crystals, none a known magnet or with a U, 83 quadrupole couplings lay typically 10% from the measured ones, but small ones can be far off, and in four salts with nearly degenerate d orbitals Fe's Mössbauer splittings were mostly 1.6 to 3 times too large."}, "notes": ["The gradients are for atoms at rest. Vzz is the tensor's principal value of largest size. A coupling is the size of eQVzz/h, for the isotope's tabulated quadrupole moment Q (Stone, IAEA, INDC(NDS)-0833, 2021).", "The gradients are those of the magnetic state, whose order, uneven filling of the orbitals or slight distortion can give a site a gradient or an asymmetry that the structure's symmetry forbids. Where it makes a site's atoms differ, the largest is given. An NQR line leaves out the hyperfine field of that order, which would split it.", "The remaining notes are on the crystal's structure and ground state.", "In our tests on oxides, the gap in r²SCAN with a U missed measured ones by 0.5 eV on average, and was about as often too wide as too narrow.", "r²SCAN+U can choose the wrong magnetic order, or give one to a crystal that really has none."], "caution": "The crystal's structure or ground state is in some doubt; see the notes after the results.", "structure": {"origin_choice": 2, "cell": {"a": 8.528}, "sites": [["Co", "8a", 0.125, 0.125, 0.125], ["Rh", "16d", 0.5, 0.5, 0.5], ["O", "32e", 0.26, 0.26, 0.26]], "relaxed_in": "r²SCAN+U (U = 2.3 eV on Co)", "starting_structure": "a calculated one from the Materials Project"}, "values": {"sites": {"Co": {"Vzz_1e21_V_per_m2": 0.0}, "Rh": {"Vzz_1e21_V_per_m2": -2.32, "asymmetry": 0.0}, "O": {"Vzz_1e21_V_per_m2": 0.097, "asymmetry": 0.0, "Vzz_axis": "along ⟨111⟩ (towards a neighbouring Co)", "isotope": "17O", "quadrupole_coupling_size_MHz": 0.06, "highest_NQR_line_MHz": 0.018}}}, "ground_state": {"method": "r²SCAN+U", "program": "dft", "energy_above_hull_meV_per_atom": 0, "magnetic_order": "antiferromagnetic"}, "notes_on_the_results": {"notes": ["Among the atoms of O, Vzz lies along 4 different directions.", "By Löwdin's projections, O's p orbital along the axis of Vzz holds 1.68 electrons, and the two across it 1.65 each on average. These counts move charge from anions to cations, so they compare only between sites with like neighbours, and to about 0.03 electron. In our tests an imbalance of under 0.2 electron followed the gradient poorly.", "The remaining notes are on the crystal's structure and ground state.", "The electrons with a U may settle in several states, and this is the lowest that a search found in this cell."]}, "run_times": {"this_property": ["r²SCAN+U single point with electric field gradients (14 atoms, 6×6×6 k-mesh, spin-polarised): 46 s on 4 vCPUs (Intel Xeon).", "r²SCAN+U single point (14 atoms, 6×6×6 k-mesh, spin-polarised): 28 s on 4 vCPUs (AMD EPYC).", "Together these used 4.9 vCPU-minutes."]}}